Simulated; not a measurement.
{"formula": "CrFe3Ni12", "space_group": "P4/mmm", "property": "Bader charges", "method": {"name": "r²SCAN, with Bader's analysis of the density", "program": "our DFT code", "known_error": "In our tests on over 100 crystals, our DFT code's and VASP's mean charges of an element differed by 0.01 e in the median, and by about 0.3 e at most, in perchlorates, where our DFT code's match a calculation with all the electrons."}, "notes": ["Sites are numbered by element in the order of the structure's list, and are given only where an element's atoms differ by 0.05 e or more.", "A Bader charge is not an oxidation state: in a salt it's usually smaller, and in an alloy it also counts how the atoms share the space.", "Our own script averages the atoms' charges, and gives any maximum of the density on a bond between two like atoms of a non-metal or metalloid to those atoms.", "Electrons between the atoms, as in an electride, count as an atom's unless the density has a maximum there.", "The remaining notes are on the crystal's structure and ground state.", "r²SCAN puts the magnetic metals Cr, Fe and Co too low in energy beside many of their compounds, so one that has been made can seem unstable, most of all where that element is among its competing phases.", "r²SCAN can give a metal moments that are too large, or that the real one lacks, and can choose the wrong order."], "values": {"mean_charges_e": {"Cr": 0.82, "Fe": 0.52, "Ni": -0.2}, "charges_of_unlike_sites_e": {"Ni1": -0.29, "Ni2": -0.17, "Ni3": -0.17, "Ni4": -0.22, "Ni5": -0.17}, "mean_basin_volumes_Å3": {"Cr": 9.8, "Fe": 10.1, "Ni": 11.2}}, "structure": {"cell": {"a": 3.524, "c": 14.078}, "sites": [["Cr", "1a", 0, 0, 0], ["Fe", "1b", 0, 0, 0.5], ["Fe", "2g", 0, 0, 0.2505], ["Ni", "1c", 0.5, 0.5, 0], ["Ni", "1d", 0.5, 0.5, 0.5], ["Ni", "2h", 0.5, 0.5, 0.252], ["Ni", "4i", 0, 0.5, 0.1283], ["Ni", "4i", 0, 0.5, 0.3758]], "relaxed_in": "r²SCAN", "starting_structure": "a calculated one from the Alexandria database"}, "ground_state": {"method": "r²SCAN", "program": "our DFT code", "energy_above_hull_meV_per_atom": 7, "magnetic_order": "ferromagnetic"}, "run_times": {"this_property": ["Our DFT code, r²SCAN single point with Bader charges (16 atoms, 1,176 k-points, spin-polarised): 2.1 min on 16 vCPUs (Intel Xeon)."]}}